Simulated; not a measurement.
{"step": "CH3N(CH3)CH2C(CH3)O* → CH3N(CH3)CH2C(CH2)O* + H*", "face": "Cu(111)", "about": "Part of a network of reactions for the thermal atomic layer deposition of Cu on itself. The slab was cut from the crystal at rev-vdW-DF2's lattice (a = 3.608 Å), and is 6.2 Å thick, with its lowest 50% of atoms held. In rev-vdW-DF2's tests of this slab with Cl, CO and an adatom, a finer k-mesh than the energies' moved an energy of adsorption by up to 0.02 eV (1.4%), a wider cell (where the site was the same) by 0.03 eV (2.2%), and more held layers by 0.04 eV (3.0%), where the percentages are of those energies' mean size.", "method": "Plane-wave PAW DFT in our DFT code. rev-vdW-DF2 made the structures and vibrations, from starts that learned potentials proposed, and r²SCAN+rVV10, optB88-vdW and RPBE are single points on those structures. optB88-vdW is close kin to rev-vdW-DF2, so their agreement shows little, and RPBE has no dispersion, so it binds large fragments too weakly. A star marks what is adsorbed. Each fragment is alone in its cell on a clean face, where a film that grows is crowded and rough. Energies are electronic, with no zero-point energy unless they say so. The slab is Cu64, with its lowest 32 atoms held, in a cell of 0.90 nm² by 25 Å, with a dipole correction. Its k-mesh is 2×2 shifted for structures and 4×4 shifted for energies, which are extrapolated from a Gaussian smearing of 0.2 eV. Each energy had a search for lower electronic states. rev-vdW-DF2's also tested for a magnet, and the other methods have spin only where it found one. Wavenumbers are with the slab held still, so by the reduced mass the stretch of a bond to one of its atoms is too low, by up to about half where that atom is much the lighter. Reactants and products are each at their lowest found, and apart, from runs that aren't among those timed here. Free molecules and solids were relaxed in rev-vdW-DF2 too, in cells and meshes of their own, and each method has one cutoff for them and the slab. Atoms count as bonded within 1.22 times the sum of their covalent radii plus 0.1 Å, and hollows of different stacking aren't told apart.", "search": "The learned potential PET-MAD began 18 scans and 40 guesses with the bonds half made, and refined the lowest, which it also tried at 24 other places. Another learned potential climbed from 32 copies of the lowest tops. DFT tried 4 of the lowest paths, and a lower one may exist. Moves between sites and conformers are taken to be faster than the step. One calculator jumped between all these structures, which is the likely cause of any warning on its trajectory's energy.", "known_errors": ["Against 15 barriers of small molecules on Ru, Rh, Ir and NiAl, derived from measurements (three are those of functionals that match molecular beams, one of them RPBE), the mean absolute error was 0.41 eV (46% of the mean size) in rev-vdW-DF2, 0.50 (55%) in r²SCAN+rVV10, 0.35 (39%) in optB88-vdW and 0.16 (18%) in RPBE. On average rev-vdW-DF2 put the 7 from the gas 0.56 eV (77%) too low, the 5 splittings on the surface 0.29 eV (31%) too low and the 3 recombinations 0.28 eV (22%) too high. In rev-vdW-DF2, 29 differences between them of over 0.2 eV (0.87 on average) were 58% off, and 86% had the right sign. So rev-vdW-DF2 missed our pass mark (0.2 eV and 25%, with differences under 50% off and 85% right in sign). RPBE met it. Trends between faces are barely tested. No measured case had a halogen, a precursor or a large ligand, or was on Mo or a silicide.", "A random 162 steps were searched again on PET-MAD alone, about three times as hard and from another seed. In rev-vdW-DF2 its top was over 0.1 eV lower (about 14% of a typical barrier) in 24, and that much higher in 11. Only 10 of the lower ones were converged saddles that lead to the products, and those were at most 0.5 eV lower.", "As a test of the program alone, VASP made r²SCAN+rVV10 single points on the same structures for 1099 steps of smaller fragments without spin. Its barriers differed from our DFT code's by a mean 0.004 eV (0.6% of their mean size), and by at most 0.03."], "outcome": "The top is a saddle that was converged on DFT's forces, with a negative curvature along its mode. DFT relaxations from its two sides gave the structures before and after it. Those could stop at 0.05 eV/Å, so either may be a shelf and no true minimum.", "top_above_the_reactants_eV": {"rev-vdW-DF2": 0.92, "r²SCAN+rVV10": 0.84, "optB88-vdW": 0.97, "RPBE": 1.22, "range": "0.38 eV, 38% of their mean size (0.13 eV without RPBE)"}, "top_above_the_free_molecule_eV": {"rev-vdW-DF2": 0.06, "r²SCAN+rVV10": -0.36, "optB88-vdW": -0.03, "RPBE": 1.74, "range": "2.10 eV, 384% of their mean size (0.42 eV without RPBE)", "signs": "differ"}, "reaction_energy_eV": {"rev-vdW-DF2": 0.19, "r²SCAN+rVV10": -0.13, "optB88-vdW": 0.3, "RPBE": 0.68, "range": "0.81 eV, 249% of their mean size (0.43 eV without RPBE)", "signs": "differ"}, "rates": {"about": "By transition-state theory, at kT/h over the highest in free energy of the top and the two sides, with no tunnelling, diffusion or count of equivalent paths. Where two fragments meet, a constant is per site, and is to be multiplied by both coverages. The adsorbate's atoms vibrate harmonically on a rigid slab, with imaginary modes and those under 50 cm⁻¹ raised to that, which understates the entropy of what is loosely bound.", "°C": [200, 300, 400], "forward": {"rev-vdW-DF2_zero_point_change_to_the_top_eV": -0.18, "rev-vdW-DF2_prefactor_over_the_top_at_300_°C_per_s": "6.1e+11", "log10_rate_constant_per_s": {"rev-vdW-DF2": [3.9, 5.3, 6.3], "r²SCAN+rVV10": [4.8, 6.0, 6.9], "optB88-vdW": [3.3, 4.8, 5.9], "RPBE": [0.7, 2.7, 4.1], "range": [4.1, 3.3, 2.8], "range_without_RPBE": [1.5, 1.2, 1.0]}}, "backward": {"rev-vdW-DF2_zero_point_change_to_the_top_eV": -0.07, "rev-vdW-DF2_prefactor_over_the_top_at_300_°C_per_s": "1.9e+13", "log10_rate_constant_per_s": {"rev-vdW-DF2": [6.2, 7.5, 8.4], "r²SCAN+rVV10": [3.6, 5.4, 6.6], "optB88-vdW": [6.8, 8.0, 8.8], "RPBE": [8.1, 9.1, 9.8], "range": [4.5, 3.7, 3.2], "range_without_RPBE": [3.2, 2.6, 2.2]}}, "from_the_gas": {"about": "Of an ideal gas that is trapped at every collision, and then either leaves or takes this step, on 15 sites a nm².", "collisions_per_site_and_s_at_10_Pa": [8000.0, 7300.0, 6700.0], "log10_chance_per_collision": {"rev-vdW-DF2": [-5.6, -5.6, -5.6], "r²SCAN+rVV10": [-1.2, -2.0, -2.5], "optB88-vdW": [-4.7, -4.9, -5.0], "RPBE": [-23.5, -20.4, -18.2], "range": [22.3, 18.4, 15.7], "range_without_RPBE": [4.4, 3.6, 3.1]}}}, "in_rev-vdW-DF2": {"apart": {"CH3N(CH3)CH2C(CH3)O*": "no bond to the slab", "CH3N(CH3)CH2C(CH2)O*": "C to 1 Cu (×2); O to 1 Cu; N to 1 Cu", "H*": "H to 3 Cu"}, "along_the_path": {"before": {"eV_against_the_top_on_the_structures_mesh": -0.9, "parting_C1–H4_Å": 1.11, "bonded": "no bond to the slab"}, "top": {"eV_against_the_top_on_the_structures_mesh": 0.0, "parting_C1–H4_Å": 1.76, "bonded": "H to 2 Cu; O to 1 Cu; N to 1 Cu"}, "after": {"eV_against_the_top_on_the_structures_mesh": -0.67, "parting_C1–H4_Å": 5.63, "bonded": "H to 3 Cu; O to 3 Cu; N to 1 Cu"}}, "at_the_top": {"bonds_to_the_slab_Å": {"H4–Cu(s)": [1.84, 1.85], "O6–Cu(s)": [2.02], "N10–Cu(s)": [2.25]}, "own_bonds_Å": {"C1–C5": 1.4, "C5–O6": 1.29, "C5–C7": 1.52, "C7–N10": 1.48, "N10–C11": 1.48, "N10–C15": 1.48}, "bader_charge_e": -0.48, "bader_charges_e": {"C1": -0.11, "C5": 0.75, "O6": -1.13, "C7": 0.28, "N10": -0.92, "C11": 0.29, "C15": 0.28}, "work_function_eV": {"clean": 5.02, "with_it": 3.93}, "d_band_centre_of_the_bonded_atoms_when_clean_eV": -2.44, "largest_move_of_a_slab_atom_Å": 0.24, "wavenumbers_cm-1": "724i 54 58 72 129 144 190 199 225 270 282 313 349 363 447 462 502 597 599 686 820 831 867 905 934 988 998 1009 1078 1123 1145 1220 1249 1263 1333 1374 1386 1400 1410 1421 1428 1438 1454 1465 2841 2874 2879 2956 2965 2978 3004 3037 3055 3130", "structure_Å": "C1 0.00 0.00 2.80; H2 0.52 0.96 2.74; H3 -0.97 -0.01 3.30; H4 -0.56 0.09 1.13; C5 0.74 -1.17 2.66; O6 1.90 -1.20 2.09; C7 0.10 -2.48 3.10; H8 0.19 -2.56 4.21; H9 -0.98 -2.43 2.87; N10 0.63 -3.72 2.49; C11 -0.25 -4.82 2.91; H12 -0.27 -4.91 4.02; H13 -1.28 -4.65 2.54; H14 0.12 -5.77 2.49; C15 1.99 -4.01 3.01; H16 2.68 -3.20 2.73; H17 2.34 -4.96 2.59; H18 1.96 -4.09 4.12; Cu(s) -0.65 -1.34 -0.03; Cu(s) 0.64 0.88 -0.02; Cu(s) 1.98 -1.37 0.08; Cu(s) 0.65 -3.59 0.24"}}, "notes": ["In RPBE the reactant lies above the free molecule at this structure, so that method's rates here mean little.", "No barrier was sought between the gas and its adsorbed state."], "run_times": ["a search for a fragment's poses with the learned potential PET-MAD (82 atoms): 953 s on 16 vCPUs (Intel Xeon).", "a search for a step's saddles with the learned potential PET-MAD (82 atoms): 2,362 s on 16 vCPUs (Intel Xeon).", "rev-vdW-DF2 search for a saddle and its ends in our DFT code, with the learned potential PET-MAD choosing the steps, 2 runs (82 atoms): 589 to 1,108 s each on 16 vCPUs (AMD EPYC).", "rev-vdW-DF2 relaxation of a slab in our DFT code (64 atoms): 33 s on 16 vCPUs (AMD EPYC).", "rev-vdW-DF2 single point on a slab in our DFT code, with a search for lower electronic states, 3 runs (64 to 82 atoms): 22 to 1,451 s each on 16 vCPUs (AMD EPYC, Intel Xeon).", "r²SCAN+rVV10 single point on a slab in our DFT code, with a search for lower electronic states, 2 runs (64 to 82 atoms): 210 to 504 s each on 16 vCPUs (AMD EPYC, Intel Xeon).", "optB88-vdW single point on a slab in our DFT code, with a search for lower electronic states, 2 runs (64 to 82 atoms): 73 to 101 s each on 16 vCPUs (AMD EPYC, Intel Xeon).", "RPBE single point on a slab in our DFT code, with a search for lower electronic states, 2 runs (64 to 82 atoms): 50 to 54 s each on 16 vCPUs (AMD EPYC).", "searches for saddles and their ends with a learned potential, and not DFT (82 atoms): 24 s on one shared H100.", "rev-vdW-DF2 force constants of an adsorbate by finite differences in our DFT code, 3 runs (82 atoms): 467 to 792 s each on 16 vCPUs (AMD EPYC, Intel Xeon)."]}